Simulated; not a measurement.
{"property": "core-level binding energies and their shifts (XPS)", "surface": "Ru(0001), with a quarter layer of O in hcp hollows (2×2)", "species": "EtSH (ethanethiol), adsorbed whole. Its S is bonded to 1 Ru of the surface. It donates 1 hydrogen bond.", "structure_from": "r²SCAN+rVV10 in our DFT code relaxed it, after a search with a learned potential. It's the lowest structure found in which the adsorbate stays whole, and its reactions, which may lead lower, weren't searched for. In that functional it lies at -1.71 eV from the clean slab and the free adsorbate.", "series": ["Core levels after adsorption of H2S and the thiols, RSH, on Ru(0001), with a quarter layer of O in hcp hollows (2×2), changing the group R", "Core levels after adsorption of ethyl compounds, EtX, on Ru(0001), with a quarter layer of O in hcp hollows (2×2), changing the head group X", "Core levels after adsorption of EtSH on metals with adsorbed O, changing the metal, with its usual cover of O", "Core levels after adsorption of EtSH on the metals, nitrides and oxides that meet in selective deposition, changing the surface", "Core levels after adsorption of EtSH on Ru(0001), changing how the surface is ended"], "slab": "The slab was cut from the bulk crystal, with 4 atomic layers. The lowest 2 are held at the bulk's places. Here its cell has 64 Ru, 4 O, 2 C, S and 6 H in all, on 1.01 nm², which makes 0.99 of the added species per nm².", "definition": "A binding energy is the energy that takes one electron out of that atom's core shell, with the other electrons relaxed and the nuclei held, as in the main line of an X-ray photoelectron spectrum (XPS). It counts from the Fermi level. For a shift from a gas, the clean face's work function is added. A shift is this line less the other, so that a positive one is a higher binding energy. Its initial-state part is the change in the depth of the shell's Kohn–Sham level without a hole, and its final-state part is the rest, which is negative where the hole is better screened. Satellites, multiplets and vibrations are left out.", "method": "Plane-wave PAW DFT in VASP 6.6.1, in r²SCAN, RPBE and PBEsol, all on that one structure, with a cutoff of 450 eV, real-space projectors, Gaussian smearing of 0.15 eV, a shifted 3×3 mesh, and the Coulomb kernel cut off across the vacuum. The PAW files are Ru, O, C, S_GW and H. Each energy is the difference of two self-consistent total energies, with and without the hole (ΔSCF). The hole is spherical and has no spin, and the rest of the core is frozen. The runs have no spin. The electron goes to the Fermi level. Our own classical correction, for a charge and its mirror image with the calculated dipole, takes out the repulsion of the hole's periodic images. Charges are Bader's, from critic2, and count the hole's own. They're only a rough guide to a shift, since a hole makes its atom's basin swell, and the border between two atoms of one element moves easily. So a species' gain of Bader electrons overstates what the hole draws from the slab, most of all where its atom is bonded to the surface. A bond here is a distance within about 0.4 Å of the sum of two covalent radii.", "scale": "The calculation gives only differences, so each functional is made to match one measured line of each element, which no shift depends on: S 2p3/2 at 170.2 eV in H2S gas (as given by Jolly, 1980); C 1s at 290.84 eV in CH4 gas (as given by Wang and Chong, 2025); Ru 3d5/2 at 280 eV from the Fermi level in ruthenium (as given by the X-Ray Data Booklet).", "known_errors": "Our lab check was on faces of metals, clean and with atoms or small molecules. r²SCAN missed 19 measured shifts of the substrate's own top atoms by 0.07 eV on average, or 20% of their mean size (RPBE by 0.06 eV and PBEsol by 0.06 eV), and by 0.1 at most, and had the right sign in 15 of the 15 of 0.2 eV or more. It missed 34 binding energies by 0.20 eV on average, or 0.05% (RPBE by 0.26 eV and PBEsol by 0.27 eV), and by 0.7 at most. In a change of those from one species or surface to another it missed by 0.29 eV, or 23% of the changes' mean size. That met our own marks. It had no case like this one, with such a species on this sort of substrate, so these values' errors may be larger. On the molecules by which we chose the PAW files, r²SCAN's shifts differed on average from those of all-electron PySCF, whose whole core relaxes, by 0.29 eV for S (6%; 6 molecules; 0.05 eV in the final-state part alone), 0.05 eV for C (1%; 10 molecules; 0.03 eV in the final-state part alone) and 0.34 eV for Ru (5%; 3 molecules; 0.07 eV in the final-state part alone). In tests on Al, Cu or Ru, a line moved by 0.02 eV on average and 0.07 at most with the holes twice as far apart, at the same coverage (6 holes, in PBEsol); by 0.01 eV on average and 0.02 at most with a finer k-mesh (6 holes, in PBEsol); by 0.04 eV on average and 0.14 at most with a cutoff of 600 eV and exact projectors (6 holes, in r²SCAN). At the top of a tall species the holes' distance moved one by 0.11 eV. No thicker slab of a metal was tested. No shift of a surface species from a free molecule was checked against measurements, and such a one also has the error of the face's vacuum level. The lines are for this coverage, and include the field of the species in the other cells. In three PBEsol tests outside metals, a quarter of the coverage moved a line by 0.14 to 0.37 eV, or 14 to 27% of the species' change to the vacuum level. A line also depends on its structure: bonds 0.02 Å shorter moved one molecule's Hf 4f by 0.22 eV.", "substrate": {"about": "Its own lines are of a hole in a supercell of 96 atoms of the bulk crystal, at the slab's calculated lattice. The scales' crystals have lattices of their own, so even a pure metal's line can differ a little from the one that sets its scale.", "binding_energy_eV": {"Ru 3d5/2": {"r²SCAN": 279.99, "RPBE": 280.0, "PBEsol": 279.99}}, "clean_face's_work_function_eV": {"r²SCAN": 5.21, "RPBE": 5.02, "PBEsol": 5.3}, "work_function_with_the_species_in_r²SCAN_eV": 4.3}, "lines": [{"line": "S 2p3/2", "atom": "S1", "which_is": "S in EtSH, bonded to H and C, and to Ru of the surface", "atoms_like_it_with_itself": 1, "bond_lengths_ang": {"H": [1.35], "C": [1.84], "surface Ru": [2.39]}, "hydrogen_bonds": ["donated to O, 2.20 Å from the H"], "height_over_the_clean_face's_outermost_heavy_atom_ang": 1.2, "binding_energy_eV": {"r²SCAN": 163.28, "RPBE": 163.3, "PBEsol": 163.27}, "shifts": [{"from": "free EtSH's S bonded to H and C", "eV": {"r²SCAN": -0.69, "RPBE": -0.84, "PBEsol": -0.64}, "initial-state_part_in_r²SCAN_eV": 2.25, "final-state_part_in_r²SCAN_eV": -2.94}], "in_r²SCAN": {"bader_charge_without_and_with_the_hole_e": [0.0, -0.13], "species'_gain_of_bader_electrons_with_the_hole": 0.61, "correction_for_the_hole's_images_already_included_eV": -0.03}}, {"line": "C 1s", "atom": "C2", "which_is": "C in EtSH, bonded to 2 H, C and S", "atoms_like_it_with_itself": 1, "bond_lengths_ang": {"H": [1.09, 1.09], "C": [1.51], "S": [1.84]}, "height_over_the_clean_face's_outermost_heavy_atom_ang": 2.3, "binding_energy_eV": {"r²SCAN": 284.9, "RPBE": 284.91, "PBEsol": 284.88}, "shifts": [{"from": "free EtSH's C bonded to 2 H, C and S", "eV": {"r²SCAN": -1.43, "RPBE": -1.54, "PBEsol": -1.4}, "initial-state_part_in_r²SCAN_eV": 1.06, "final-state_part_in_r²SCAN_eV": -2.49}], "in_r²SCAN": {"bader_charge_without_and_with_the_hole_e": [-0.08, -1.09], "species'_gain_of_bader_electrons_with_the_hole": 0.56, "correction_for_the_hole's_images_already_included_eV": -0.09}}, {"line": "C 1s", "atom": "C3", "which_is": "C in EtSH, bonded to 3 H and C", "atoms_like_it_with_itself": 1, "bond_lengths_ang": {"H": [1.09, 1.09, 1.09], "C": [1.51]}, "height_over_the_clean_face's_outermost_heavy_atom_ang": 2.6, "binding_energy_eV": {"r²SCAN": 284.74, "RPBE": 284.8, "PBEsol": 284.67}, "shifts": [{"from": "free EtSH's C bonded to 3 H and C", "eV": {"r²SCAN": -0.95, "RPBE": -1.04, "PBEsol": -0.95}, "initial-state_part_in_r²SCAN_eV": 0.95, "final-state_part_in_r²SCAN_eV": -1.9}], "in_r²SCAN": {"bader_charge_without_and_with_the_hole_e": [-0.02, -1.11], "species'_gain_of_bader_electrons_with_the_hole": 0.37, "correction_for_the_hole's_images_already_included_eV": -0.19}}, {"line": "Ru 3d5/2", "atom": "Ru4", "which_is": "surface Ru bonded to 9 Ru, and to S of the species", "atoms_like_it_with_itself": 1, "bond_lengths_ang": {"Ru": "2.60 to 2.72", "species S": [2.39]}, "height_over_the_clean_face's_outermost_heavy_atom_ang": -1.2, "binding_energy_eV": {"r²SCAN": 279.65, "RPBE": 279.68, "PBEsol": 279.69}, "shifts": [{"from": "the substrate's own line", "eV": {"r²SCAN": -0.35, "RPBE": -0.32, "PBEsol": -0.3}, "initial-state_part_in_r²SCAN_eV": -0.36, "final-state_part_in_r²SCAN_eV": 0.01}], "in_r²SCAN": {"bader_charge_without_and_with_the_hole_e": [0.04, -0.25], "correction_for_the_hole's_images_already_included_eV": 0.0}}], "agreement_of_the_functionals": {"shifts_whose_sign_they_agree_on": 4, "shifts_whose_sign_they_disagree_on": 0, "their_mean_span": "0.12 eV, or 14% of the shifts' mean size"}, "clean_face's_top_atoms'_binding_energies_in_r²SCAN_eV": ["Ru bonded to O and 9 Ru, 1.1 Å deep: 280.10", "Ru bonded to 9 Ru, 1.2 Å deep: 279.49", "Ru bonded to 12 Ru, 3.2 Å deep: 280.20"], "structure": {"about": "In Å, with z along the outward normal. The atoms with lines are numbered, and the rest of the species and the slab's nearest atoms follow.", "cell_ang": [[10.788, 0.0, 0.0], [-5.394, 9.343, 0.0], [0.0, 0.0, 21.0]], "atoms": ["S1 0.00 0.00 0.00", "C2 1.32 -0.68 1.10", "C3 1.08 -2.15 1.35", "Ru4 0.32 -0.14 -2.37", "H 1.88 -2.54 1.99", "H 0.12 -2.32 1.84", "H 1.10 -2.72 0.42", "H 1.23 -0.09 2.01", "H 2.29 -0.49 0.63", "H 0.27 1.30 0.23", "O 0.32 2.97 -1.20", "O 3.03 -1.71 -1.22", "Ru 1.68 0.64 -4.43", "Ru 0.31 -1.73 -4.44", "Ru -1.06 0.65 -4.44", "Ru 1.75 2.15 -2.35", "Ru 1.59 -2.53 -2.35", "Ru -1.12 2.16 -2.36", "Ru 3.02 -0.06 -2.35", "Ru -0.96 -2.54 -2.35", "Ru -2.40 -0.05 -2.35", "O -2.39 -1.71 -1.22", "Ru 0.31 -4.73 -2.35"]}, "run_times": ["the ground state of a slab in VASP, in PBEsol and then RPBE and then r²SCAN (77 atoms): 1,731 s on 16 vCPUs (AMD EPYC).", "a core hole of a slab in VASP, in PBEsol and then RPBE and then r²SCAN, 4 runs (77 atoms): 1,264 to 2,254 s each on 16 vCPUs (AMD EPYC, Intel Xeon)."]}